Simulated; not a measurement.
{"formula": "CsAt2", "space_group": "I4/mmm", "property": "effective masses", "method": {"name": "r²SCAN+rVV10 without spin–orbit coupling or phonons, as the bare bands' conductivity masses, averaged over each edge's carriers at 300 K", "program": "The DFT code and BoltzTraP2 26.3.1", "known_error": "Without spin–orbit coupling, masses in compounds of Tl, Pb, Bi, Po or At can be far off, and in our tests on two lead chalcogenides were about four times the measured ones or more."}, "notes": ["A carrier's mass is the harmonic mean over directions.", "The distance to the next band is the least at one k-point, among the states within 0.1 eV of the edge.", "Spin–orbit coupling on its heavy atoms can change the masses markedly.", "Coordinates of k are in the reciprocal axes of the conventional cell.", "The remaining notes are on the crystal's structure and ground state.", "Nearly all the compounds of At from which the hull is built are copies of like elements' compounds, so a missing competing phase is likelier than usual.", "Spin–orbit coupling, left out unless a result names it, is strong in At. In our r²SCAN tests it raised four astatides' formation energies by 0.2 eV per At atom, lowered KAtF₄'s by as much, and narrowed the astatides' gaps by up to 0.9 eV.", "The gap in r²SCAN+rVV10 is typically 20 to 30% too narrow, by our tests.", "With spin–orbit coupling a gap in r²SCAN+rVV10 is usually too narrow, so it needn't be nearer the real one than the gap without."], "values": {"electron_mass_mₑ": 0.51, "electron_masses_by_direction_mₑ": {"in the ab plane": 1.8, "along c": 0.21}, "electron_density_of_states_mass_mₑ": 0.74, "effective_density_of_conduction_states_at_300_K_per_cm3": 1.6e+19, "conduction_bottom_at": "zone-boundary point k = (0, 0, 1)", "distance_to_the_next_conduction_band_eV": 1.81, "hole_mass_mₑ": 0.84, "hole_masses_by_direction_mₑ": {"in the ab plane": 4.4, "along c": 0.32}, "hole_density_of_states_mass_mₑ": 4.1, "effective_density_of_valence_states_at_300_K_per_cm3": 2.1e+20, "valence_top_at": "near k = (0.25, 0, 1)", "distance_to_the_next_valence_band_eV": 0.04}, "structure": {"cell": {"a": 5.148, "c": 25.026}, "sites": [["Cs", "4e", 0, 0, 0.1415], ["At", "4e", 0, 0, 0.3031], ["At", "4e", 0, 0, 0.4386]], "relaxed_in": "r²SCAN+rVV10", "starting_structure": "a guess, made by putting other elements into another crystal's structure, with its cell estimated from like compounds, by learned potentials and a fit to DFT's volumes"}, "ground_state": {"method": "r²SCAN+rVV10", "program": "dft", "energy_above_hull_meV_per_atom": 33, "magnetic_order": "none"}, "notes_on_the_results": {"notes": ["The valence band comes within 0.02 eV of its top at a point near k = (0.27, 0.01, 0.99) too.", "The remaining notes are on the crystal's structure and ground state.", "The crystal's relaxation began in space group P-1 with 6 atoms in the primitive cell, and ended within 0.03 Å of the higher symmetry of space group I4/mmm."]}, "run_times": {"this_property": ["r²SCAN+rVV10 single point with band energies, 5 runs (6 atoms, 32 k-points): from 17 s (bands at 263 k-points) to 38 s (bands at 320 k-points) on 16 vCPUs, summing to 2.3 min.", "r²SCAN+rVV10 single point with band energies (6 atoms, 32 k-points, bands at 1 k-point): 34 s on 4 vCPUs (Intel Xeon).", "BoltzTraP2, band interpolation and Boltzmann transport (6 atoms, 4 bands, 593 irreducible k-points): 6 s on 4 vCPUs (AMD EPYC).", "Together these used 39 vCPU-minutes."]}}